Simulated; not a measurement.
{"formula": "Sr2NbVO6", "space_group": "I4/m", "property": "lattice thermal conductivity", "of": {"temperature_K": 600}, "method": {"name": "the phonons' Boltzmann equation with three-phonon, four-phonon and isotope scattering but none by spins, and wave-like tunnelling between branches, on forces from r²SCAN+U", "program": "The DFT code, phono3py 4.13 and FourPhonon 1.3, with our own scripts for the force constants", "known_error": "Our test against measurement left out runs that failed such a check."}, "notes": ["Nb and V are ordered here on sites with like surroundings, over which a real sample may mix them at random. The conductivity is the ordered model's. Scattering by disorder is left out, so the disordered alloy's may be several times lower, above all where it mixes unlike masses.", "The forces are those of the antiferromagnetic state that was calculated, at 0 K. Heat that the spins carry is left out, and so is their scattering of phonons. That scattering would lower the lattice's part, above all where the spins are disordered. In our test at 300 K, MnF₂, MnO and MnTe, and NiO and Fe₂O₃ with a U, came out at 0.7 to 1.4 times their measured conductivities, but Cr₂O₃ at 3.4 times.", "An element's sites are numbered in the order in which the structure lists them.", "Wavevectors q are in the reciprocal axes of the conventional cell.", "The remaining notes are on the crystal's structure and ground state.", "In our tests on oxides, the gap in r²SCAN with a U missed measured ones by 0.5 eV on average, and was about as often too wide as too narrow.", "r²SCAN+U can choose the wrong magnetic order, or give one to a crystal that really has none.", "With a U, an order of the d orbitals can distort a crystal far more than it really does."], "caution": "Some of these results are doubtful; see the notes after them.", "values": {"conductivity_W_per_m_K": null}, "structure": {"cell": {"a": 5.546, "c": 8.082}, "sites": [["Sr", "4d", 0, 0.5, 0.25], ["Nb", "2a", 0, 0, 0], ["V", "2b", 0, 0, 0.5], ["O", "4e", 0, 0, 0.2454], ["O", "8h", 0.2149, 0.2863, 0]], "relaxed_in": "r²SCAN+U (U = 1 eV on V)", "starting_structure": "a calculated one from the Alexandria database"}, "ground_state": {"method": "r²SCAN+U", "program": "dft", "energy_above_hull_meV_per_atom": 0, "magnetic_order": "antiferromagnetic"}, "notes_on_the_results": {"notes": ["Those differ slightly, which adds to the error of any difference between the runs, and can by itself fail a check.", "The conductivity isn't settled, since the fitted force constants miss the cubic forces by 43.4%, where the limit is 25%. That is a failure of the fit, which in a magnet or a metal can come of the electrons changing their state as the atoms move.", "The solution itself came to 2.88 W/(m K), as a mean over directions. That and the figures below may be far off, and count as no values. The force constants were fitted to the forces in 64 randomly displaced supercells, with Born charges found by perturbation theory with PBEsol+U, on the crystal as relaxed in that, with a U of 2.4 eV on V.", "By direction, the solution came to 2.79 W/(m K) in the plane of a and b, and 3.06 along c.", "The heat capacity is 3.13 MJ/(m³ K). In displacements as large as classical thermal motion's, the cubic forces are 22% of the harmonic ones. The strongest bonds set that figure, which says little of a loosely held atom. Over all the modes, most of which carry little heat, the phonons' widths are on average 5.5% of their frequencies. Four-phonon collisions make 17% of the scattering of those that carry the heat.", "Half of the heat is carried by phonons below 111 cm⁻¹, and nine tenths below 363, in a spectrum that reaches 797. Half is carried by free paths of over 1.9 nm, in modes that hold 4.2% of the heat capacity. Half is carried by phonons that are faster than 3.0 km/s, and half by those that live longer than 1.0 ps. These medians follow whichever modes still carry the heat, so more scattering can raise them.", "By frequency, in steps of 50 cm⁻¹ from zero, the shares of the heat are 20, 27, 9, 16, 6, 6, 6, 4, 2 and 2%, with 3% above 500. By branch, counted from the lowest at each wavevector, the first 6 carry 17, 17, 14, 3, 1 and 2%, and the other 24 together 46%.", "These are the 8 modes with the largest shares of the heat on this mesh of 810 wavevectors, each with its number of equivalent wavevectors, its frequency, speed and lifetime, and their joint share: branch 3 at q = (0, 0, 1/5), ×2, 56 cm⁻¹, 6.3 km/s, 11 ps, 3.8%; branch 3 at q = (1/9, 0, 1/5), ×8, 71 cm⁻¹, 6.0 km/s, 3.2 ps, 3.0%; branch 1 at q = (1/9, 0, 0), ×4, 25 cm⁻¹, 3.7 km/s, 15 ps, 2.6%; branch 3 at q = (1/9, 0, 0), ×4, 48 cm⁻¹, 7.0 km/s, 4.0 ps, 2.5%; branch 2 at q = (1/9, 0, 1/5), ×8, 43 cm⁻¹, 3.8 km/s, 6.5 ps, 2.4%; branch 2 at q = (1/9, 0, 0), ×4, 29 cm⁻¹, 4.2 km/s, 11 ps, 2.4%; branch 1 at q = (1/9, 0, 1/5), ×8, 41 cm⁻¹, 3.4 km/s, 7.8 ps, 2.4%; branch 2 at q = (1/9, 1/9, 1/5), ×8, 50 cm⁻¹, 3.7 km/s, 5.4 ps, 1.6%. The modes nearest Γ also stand for the longer waves that the mesh misses, so their shares, and those of the lowest frequencies, depend on the mesh. The four-phonon rates are sampled at random, so the lifetime and share of a mode that is scattered mostly that way can be far off.", "It would be 20% higher without four-phonon scattering, the same with one isotope of each element, and 1% lower by relaxation times, which treat every collision as resisting the flow. Tunnelling between modes gives 26% of it, or 0.74 W/(m K), which is left out of the shares of the heat above. Our own correction for the longest sound waves, which phono3py's mesh samples poorly, gives 8% of the conductivity. In grains of 100 nm, whose walls scatter every phonon, it is 2.64 W/(m K), or 92% as much. That includes 0.74 W/(m K) of tunnelling, which was calculated again with the walls' scattering added to the modes' widths. Of the heat in those grains, tunnelling aside, half is carried below 149 cm⁻¹ and nine tenths below 383, and the lowest three branches carry 42%. With tunnelling, the conductivity within such a grain is 2.61 W/(m K) along a, 2.61 along b and 2.70 along c. Tunnelling isn't calculated again for the mean values without four-phonon scattering and with one isotope of each element, but is held at 0.74 W/(m K).", "By the fitted force constants, the lowest optical mode at Γ is 69 cm⁻¹, with 94% of its kinetic energy on O (51% on O1 and 44% on O2); and the lowest mode of the waves that double the cell, at q = (1/2, 1/2, 0), is 69 cm⁻¹, with 63% of its kinetic energy on O (33% on O2 and 31% on O1) and 37% on Sr. A mode can be low because its atoms are heavy, so these shares needn't show which atom is held most loosely.", "At 600 K its phonons are strongly damped. Heat then also shifts their frequencies, which is left out, and can change the value by a third or more.", "A separate calculation of its harmonic spectrum, by frozen waves, found no imaginary mode at its own wavevectors.", "The remaining notes are on the crystal's structure and ground state.", "The crystal's relaxation began in space group C2/m with 10 atoms in the primitive cell, and ended within 0.03 Å of the higher symmetry of space group I4/m.", "Against the structure on which the magnetic orders were first compared, the lowest one's relaxation strains the crystal by up to 1.7% and shifts atoms by up to 0.21 Å."]}, "run_times": {"this_property": ["Drawing of randomly displaced supercells: 2 s on 4 vCPUs (AMD EPYC).", "r²SCAN+U single point, with its SCF unconverged, 8 runs (spin-polarised): from 12 min (80 atoms, 12 k-points) to 32 min (100 atoms, 15 k-points) on 16 vCPUs (AMD EPYC), summing to 3.1 h.", "r²SCAN+U single point, 8 runs (spin-polarised): from 15 min (100 atoms, 2×2×2 k-mesh) to 80 min (100 atoms, 12 k-points) on 32 vCPUs, summing to 5.4 h.", "r²SCAN+U single point, 60 runs (spin-polarised): from 1.7 min (60 atoms, 12 k-points) to 16 min (100 atoms, 18 k-points) on 16 vCPUs, summing to 5.5 h.", "PBEsol+U single point, 4 runs (20 atoms, spin-polarised): from 9 s (24 k-points, light settings) to 18 s (36 k-points) on 4 vCPUs (AMD EPYC), summing to 52 s.", "PBEsol+U single point (20 atoms, 192 k-points, spin-polarised): 30 s on 16 vCPUs (AMD EPYC).", "PBEsol+U search for the lowest filling of the orbitals, 2 runs (20 atoms, 12 k-points, spin-polarised, light settings): 7 to 50 s each on 4 vCPUs (AMD EPYC).", "PBEsol+U relaxation, 2 runs (20 atoms, spin-polarised): 23 s (150 k-points, 2 steps) and 37 s (72 k-points, 11 steps) on 16 vCPUs (AMD EPYC).", "PBEsol+U single point with band energies, 2 runs (20 atoms, 150 k-points, spin-polarised): 26 s (bands at 275 k-points) and 28 s (bands at 74 k-points) on 16 vCPUs (AMD EPYC).", "PBEsol+U DFPT permittivity and Born charges with their ground state (20 atoms, 150 k-points, further k-points of its own for the field's response, spin-polarised): 4.2 min on 16 vCPUs (AMD EPYC).", "phono3py and FourPhonon, phonon Boltzmann transport with three-phonon scattering and randomly sampled four-phonon processes, after a fit of force constants to given forces (10 atoms, 810 three-phonon q-points): 4.4 min on 16 vCPUs (AMD EPYC).", "Together these used 315 vCPU-hours."]}}